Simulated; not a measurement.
{"material": "GaN with In on 33.3% of the cation sites, as a (0001) film at +2% biaxial strain", "wanted": "its permittivity, stiffness and piezoelectric constants", "series": ["GaN with 16 X on cation sites, in a cell of 48 formula units, as a film at +2% strain: the element X changes", "GaN with n In on cation sites, in a cell of 48 formula units, as a film at +2% strain: the number n changes", "GaN with 16 In on cation sites, in a cell of 48 formula units, as a film: the strain changes"], "method": "Plane-wave PAW DFT in our DFT code, at 0 K, in a neutral periodic cell of 48 formula units, Ga32In16N48, with a smooth cutoff centred at 570 eV (510 in HSE06). Structures were searched with the learned potential PET-MAD, and relaxed on the forces of r²SCAN+rVV10. The cations are in one fixed quasi-random arrangement. The film is a bulk cell with no surfaces, whose plane is held at this strain from the same composition's stress-free wurtzite phase (positive is tensile). Its height is free. Values in r²SCAN, PBEsol and LDA are each relaxed again in that functional, on its own lattice. Gaps are between the last filled and the first empty level on four k-points that include Γ, after a search for lower electronic states, and HSE06's are on the r²SCAN+rVV10 structures. Optical permittivities and Born charges are by perturbation theory, on k-points that our DFT code refines. The ions' harmonic response, the stiffness and the Berry phases are by finite differences on a shifted 2×2×2 k-mesh.", "definitions": "Permittivities are relative and at fixed strain, stiffnesses are at fixed field, and piezoelectric constants are the proper ones. All are those of one domain, with no part from moving walls, hopping defects or a change of phase. Axis 3 is c, from a cation to the anion that it bonds along c, and the tensors are averaged about it. d33f = e33/C33 and e31f = e31 − e33·C13/C33 are a clamped film's, kt² = e33²/(e33² + ε₀·ε33·C33), and the sound speed is the longitudinal one at open circuit. Stiffnesses are the slopes of the stress in the strained state, and C13 is that of σ3. The effective polar frequency is that at which one vibration with all the Born charges' strength would give the ions' part of the permittivity. The shifts are means along axis 3, for a field or a strain along it, and linearity is tested only there. Coordinations are Hoppe's effective ones.", "known_errors": ["Mean errors of r²SCAN+rVV10 against measurements at room temperature, with marks that were set beforehand: undoped wurtzites' stiffness, 5% on 15 values (mark 10%); undoped wurtzites' piezoelectric constants, 17% on 6 values (mark 20%); undoped wurtzites' static permittivity, 8% on 5 values (mark 15%); d33 in wurtzite alloys other than AlScN, 57% on 4 values (mark 30%), which misses; their gain in d33, 37% on 6 changes with doping (mark 50%); wurtzites' optical permittivity, 12% on 11 values (mark 10%) and 37% on 5 changes with doping (mark 50%), which misses.", "For GaN alone, the sizes were off by these amounts: static permittivity +0 to +1% (2 values); stiffness −2 to +5% (5 values); optical permittivity +1% (1 value).", "Most alloys' measured values are films' or resonators', and laboratories differ by up to about half, so that error may not all be the method's. Strained films, GaN's piezoelectric constants and hosts other than AlN, GaN and ZnO weren't checked against measurements.", "Against denser k-meshes, in three alloys, the semilocal permittivities, stiffnesses and e33 moved by 0.2% at most, and the shears' e by under 2%.", "In 8 polar cells VASP, along our DFT code's patterns of shifts, differed on average by 12.6% in the ions' part of ε33, 1.2% in e33 and 0.3% in C33.", "In 12 nitride alloys, the standard deviation between two or three quasi-random arrangements was 0 to 8% in e33, 1 to 12% in d33f and 0 to 5% in ε33."], "phases": {"wurtzite": {"static_permittivity_33": {"r²SCAN+rVV10": 12.27, "r²SCAN": 12.35, "PBEsol": 13.33, "LDA": 12.6}, "static_permittivity_11": {"r²SCAN+rVV10": 11.41, "r²SCAN": 11.52, "PBEsol": 12.34, "LDA": 11.72}, "optical_permittivity_33": {"r²SCAN+rVV10": 6.43, "r²SCAN": 6.43, "PBEsol": 7.3, "LDA": 6.89}, "optical_permittivity_11": {"r²SCAN+rVV10": 6.37, "r²SCAN": 6.37, "PBEsol": 7.16, "LDA": 6.8}, "e33_C_per_m2": {"r²SCAN+rVV10": 1.27, "r²SCAN": 1.2, "PBEsol": 1.19, "LDA": 1.25}, "e31_C_per_m2": {"r²SCAN+rVV10": -0.33, "r²SCAN": -0.29, "PBEsol": -0.31, "LDA": -0.35}, "e15_C_per_m2": {"r²SCAN+rVV10": -0.26, "r²SCAN": -0.23, "PBEsol": -0.24, "LDA": -0.27}, "d33f_pm_per_V": {"r²SCAN+rVV10": 4.38, "r²SCAN": 4.18, "PBEsol": 4.31, "LDA": 4.23}, "e31f_C_per_m2": {"r²SCAN+rVV10": -0.74, "r²SCAN": -0.66, "PBEsol": -0.68, "LDA": -0.74}, "thickness_coupling_kt2_percent": {"r²SCAN+rVV10": 4.9, "r²SCAN": 4.4, "PBEsol": 4.2, "LDA": 4.5}, "C33_GPa": {"r²SCAN+rVV10": 290, "r²SCAN": 287, "PBEsol": 276, "LDA": 296}, "C11_GPa": {"r²SCAN+rVV10": 276, "r²SCAN": 273, "PBEsol": 261, "LDA": 279}, "C12_GPa": {"r²SCAN+rVV10": 103, "r²SCAN": 98, "PBEsol": 95, "LDA": 103}, "C13_GPa": {"r²SCAN+rVV10": 93, "r²SCAN": 89, "PBEsol": 86, "LDA": 93}, "C44_GPa": {"r²SCAN+rVV10": 80, "r²SCAN": 80, "PBEsol": 76, "LDA": 79}, "sound_speed_along_c_km_per_s": {"r²SCAN+rVV10": 6.93, "r²SCAN": 6.9, "PBEsol": 6.76, "LDA": 6.91}, "gap_eV": {"r²SCAN+rVV10": 1.17, "r²SCAN": 1.17, "PBEsol": 0.79, "LDA": 0.97, "HSE06": 1.97}, "lattice_constants_A": {"r²SCAN+rVV10": [3.361, 5.283], "r²SCAN": [3.37, 5.297], "PBEsol": [3.365, 5.295], "LDA": [3.333, 5.248]}, "what_explains_them_in_r²SCAN+rVV10": {"c_over_a": 1.572, "mean_u": 0.3835, "least_and_most_buckling_of_a_column_A": [0.47, 0.71], "volume_per_cation_site_A3": 25.85, "density_g_per_cm3": 6.345, "by_element": {"Ga": {"coordination": 4.0, "bond_A": 1.979, "bader_charge_e": 1.65, "born_charge_11_33_e": [2.73, 2.81], "shift_against_N_pm_per_MV_per_cm": 0.26, "shift_against_N_pm_per_percent_of_strain": 0.89}, "In": {"coordination": 4.0, "bond_A": 2.15, "bader_charge_e": 1.56, "born_charge_11_33_e": [2.8, 3.0], "shift_against_N_pm_per_MV_per_cm": 0.35, "shift_against_N_pm_per_percent_of_strain": 1.61}, "N": {"coordination": 3.8, "bond_A": 2.019, "bader_charge_e": -1.62, "born_charge_11_33_e": [-2.75, -2.87]}}, "mean_stress_in_the_plane_GPa": 6.9, "effective_polar_frequency_11_33_per_cm": [491, 476], "ions'_part_of_the_permittivity_33": {"linear": 5.83, "between fields of ±1 MV/cm": 5.83}, "with_the_ions_clamped": {"e33_C_per_m2": -0.77, "C33_GPa": 375}, "ions'_part_of_e33_C_per_m2": {"linear": 2.03, "between strains of ±0.5%": 2.03}}}}, "changes": {"from": "GaN with In on 33.3% of the cation sites, as a (0001) film at 0% biaxial strain", "the wurtzite phase's static permittivity along c": {"r²SCAN+rVV10": 0.42, "r²SCAN": 0.39, "PBEsol": 0.53, "LDA": 0.45, "methods_agree_on_the_sign": "yes"}, "the wurtzite phase's e33, in C/m²": {"r²SCAN+rVV10": 0.29, "r²SCAN": 0.29, "PBEsol": 0.28, "LDA": 0.27, "methods_agree_on_the_sign": "yes"}, "the wurtzite phase's d33 with its plane clamped, in pm/V": {"r²SCAN+rVV10": 1.39, "r²SCAN": 1.36, "PBEsol": 1.39, "LDA": 1.31, "methods_agree_on_the_sign": "yes"}, "the wurtzite phase's thickness coupling kt², in %": {"r²SCAN+rVV10": 2.2, "r²SCAN": 2.0, "PBEsol": 1.9, "LDA": 1.9, "methods_agree_on_the_sign": "yes"}, "the wurtzite phase's C33, in GPa": {"r²SCAN+rVV10": -38, "r²SCAN": -37, "PBEsol": -37, "LDA": -39, "methods_agree_on_the_sign": "yes"}}, "r²SCAN+rVV10_structure_of_the_wurtzite_phase": {"cell_A": [[10.084, 0.0, 0.0], [0.0, 11.644, 0.0], [0.0, 0.0, 10.567]], "fractional_positions": {"Ga": "0.9978 0.0082 0.9986; 0.1641 0.2462 0.0001; 0.9974 0.1611 0.2490; 0.9942 0.0063 0.5009; 0.1565 0.2516 0.5010; 0.9952 0.1683 0.7501; 0.1609 0.4133 0.7515; 0.9953 0.6718 0.2584; 0.1584 0.9236 0.2523; 0.9924 0.4970 0.5080; 0.9944 0.6674 0.7451; 0.1580 0.9200 0.7509; 0.3319 0.1671 0.2562; 0.5053 0.4111 0.2522; 0.5087 0.2493 0.4944; 0.3373 0.4963 0.0024; 0.5032 0.7465 0.9967; 0.5060 0.9197 0.2551; 0.5111 0.7516 0.5048; 0.5055 0.9132 0.7469; 0.8326 0.2470 0.9957; 0.6702 0.1622 0.2566; 0.6727 0.9988 0.5012; 0.8333 0.2484 0.5033; 0.6733 0.1638 0.7435; 0.8325 0.4144 0.7484; 0.6629 0.4996 0.9972; 0.8369 0.9206 0.2571; 0.6737 0.5007 0.5044; 0.8314 0.7510 0.5046; 0.6727 0.6686 0.7484; 0.8375 0.9201 0.7445", "In": "0.1634 0.4118 0.2474; 0.9972 0.4947 0.9918; 0.1612 0.7532 0.0008; 0.1601 0.7541 0.4975; 0.3334 0.9972 0.0039; 0.5030 0.2525 0.0051; 0.3358 0.0010 0.4938; 0.3304 0.1650 0.7430; 0.5055 0.4154 0.7464; 0.3372 0.6711 0.2449; 0.3343 0.4954 0.4958; 0.3332 0.6695 0.7514; 0.6695 0.9996 0.9989; 0.8313 0.4118 0.2515; 0.8325 0.7541 0.9969; 0.6680 0.6686 0.2515", "N": "0.9966 0.0016 0.1875; 0.1636 0.2342 0.1870; 0.9951 0.1680 0.4376; 0.1491 0.4126 0.4491; 0.9987 0.0059 0.6872; 0.1504 0.2535 0.6865; 0.9987 0.1709 0.9379; 0.1786 0.4077 0.9403; 0.9970 0.5152 0.1931; 0.1534 0.7595 0.2061; 0.9843 0.6582 0.4442; 0.1499 0.9291 0.4348; 0.9973 0.4995 0.6961; 0.1518 0.7577 0.7006; 0.9974 0.6641 0.9257; 0.1522 0.9271 0.9352; 0.3347 0.0001 0.2112; 0.5028 0.2443 0.2087; 0.3313 0.1838 0.4427; 0.5184 0.4124 0.4393; 0.3328 0.9834 0.6976; 0.5144 0.2409 0.6793; 0.3247 0.1716 0.9447; 0.5002 0.4266 0.9465; 0.3459 0.4910 0.1899; 0.5048 0.7672 0.1800; 0.3481 0.6756 0.4493; 0.5169 0.9115 0.4401; 0.3198 0.4924 0.6965; 0.5149 0.7530 0.6891; 0.3411 0.6606 0.9567; 0.5016 0.9034 0.9308; 0.6698 0.0004 0.2034; 0.8330 0.2357 0.1840; 0.6720 0.1633 0.4425; 0.8322 0.4127 0.4549; 0.6697 0.9990 0.6891; 0.8340 0.2496 0.6893; 0.6757 0.1711 0.9283; 0.8177 0.4080 0.9356; 0.6566 0.4946 0.1822; 0.8437 0.7611 0.1999; 0.6702 0.6651 0.4540; 0.8356 0.9169 0.4446; 0.6810 0.5076 0.6885; 0.8338 0.7543 0.6914; 0.6590 0.6603 0.9358; 0.8471 0.9261 0.9282"}}, "run_times": ["one phase's search with PET-MAD, and its r²SCAN+rVV10 relaxations in our DFT code (96 atoms): 181 s on 4 vCPUs (AMD EPYC).", "one phase's search with PET-MAD, and its r²SCAN+rVV10 relaxations in our DFT code (96 atoms): 119 s on 8 vCPUs (AMD EPYC).", "one phase's r²SCAN+rVV10 relaxations in our DFT code as a clamped film, with starts and steps from PET-MAD (96 atoms): 202 s on 8 vCPUs (Intel Xeon).", "r²SCAN+rVV10 relaxations and responses to fields and strains, for 1 phase, in our DFT code (96 atoms): 7,805 s on 16 vCPUs (Intel Xeon Platinum 8488C).", "the phases relaxed again in r²SCAN, in our DFT code, with steps from PET-MAD (96 atoms): 66 s on 8 vCPUs (AMD EPYC).", "r²SCAN relaxations and responses to fields and strains, for 1 phase, in our DFT code (96 atoms): 8,865 s on 16 vCPUs (AMD EPYC).", "the phases relaxed again in PBEsol, in our DFT code, with steps from PET-MAD (96 atoms): 77 s on 8 vCPUs (AMD EPYC).", "PBEsol relaxations and responses to fields and strains, for 1 phase, in our DFT code (96 atoms): 75 s on one H100.", "the phases relaxed again in LDA, in our DFT code, with steps from PET-MAD (96 atoms): 293 s on 8 vCPUs (Intel Xeon).", "LDA relaxations and responses to fields and strains, for 1 phase, in our DFT code (96 atoms): 71 s on one H100.", "HSE06 single points in our DFT code, with a search for lower electronic states (96 atoms): 1,621 s on 16 vCPUs (Intel Xeon)."]}